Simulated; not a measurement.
{"formula": "CuAs2O4", "space_group": "P4_2/mbc", "property": "lattice thermal conductivity", "of": {"temperature_K": 600}, "method": {"name": "the phonons' Boltzmann equation with three-phonon, four-phonon and isotope scattering but none by spins, and wave-like tunnelling between branches, on forces from r²SCAN", "program": "The DFT code, phono3py 4.13 and FourPhonon 1.3, with our own scripts for the force constants", "known_error": "In our tests near 300 K, some in PBEsol, crystals that were too anharmonic for this method or had imaginary modes came out at 0.3 to 4 times the measured value."}, "notes": ["The forces are those of the ferromagnetic state that was calculated, at 0 K. Heat that the spins carry is left out, and so is their scattering of phonons. That scattering would lower the lattice's part, above all where the spins are disordered. In our test at 300 K, MnF₂, MnO and MnTe, and NiO and Fe₂O₃ with a U, came out at 0.7 to 1.4 times their measured conductivities, but Cr₂O₃ at 3.4 times.", "An element's sites are numbered in the order in which the structure lists them.", "Wavevectors q are in the reciprocal axes of the conventional cell.", "The remaining notes are on the crystal's structure and ground state.", "r²SCAN can choose the wrong magnetic order, or give one to a crystal that really has none."], "caution": "Some of these results are doubtful; see the notes after them.", "values": {"conductivity_W_per_m_K": null}, "structure": {"cell": {"a": 8.683, "c": 5.543}, "sites": [["Cu", "4d", 0, 0.5, 0.25], ["As", "8h", 0.1587, 0.2035, 0], ["O", "8g", 0.2047, 0.7047, 0.25], ["O", "8h", 0.1222, 0.4039, 0]], "relaxed_in": "r²SCAN", "starting_structure": "a measured one from the Crystallography Open Database"}, "ground_state": {"method": "r²SCAN", "program": "dft", "energy_above_hull_meV_per_atom": 0, "magnetic_order": "ferromagnetic"}, "notes_on_the_results": {"notes": ["The conductivity isn't settled, since at 600 K the calculated widths of its phonons are on average 14.5% of their frequencies, and we trust this perturbation theory only up to 8%. Without four-phonon scattering, whose calculated rates are unsure once they are so high, the mean width would be 4.2%. The fitted force constants give no imaginary phonon.", "The solution itself came to 1.13 W/(m K), as a mean over directions. That and the figures below may be far off, and count as no values. In our tests, crystals that were too anharmonic mostly came out at 0.4 to 0.9 times their measured conductivities, but CuI at 4 times. The force constants were fitted to the forces in 50 randomly displaced supercells, with Born charges found by perturbation theory with PBEsol+U, on the crystal as relaxed in that, with a U of 7 eV on Cu.", "By direction, the solution came to 0.58 W/(m K) in the plane of a and b, and 2.22 along c.", "The heat capacity is 2.58 MJ/(m³ K). In displacements as large as classical thermal motion's, the cubic forces are 23% of the harmonic ones. The strongest bonds set that figure, which says little of a loosely held atom. Over all the modes, most of which carry little heat, the phonons' widths are on average 14.5% of their frequencies, and would be 4.2% without four-phonon scattering. Four-phonon collisions make 45% of the scattering of those that carry the heat.", "Half of the heat is carried by phonons below 192 cm⁻¹, and nine tenths below 552, in a spectrum that reaches 781 and whose widest gap runs from 326 to 371. Half is carried by free paths of over 1.1 nm, in modes that hold 7.0% of the heat capacity. Half is carried by phonons that are faster than 2.3 km/s, and half by those that live longer than 0.44 ps. These medians follow whichever modes still carry the heat, so more scattering can raise them. Those figures are of the mean over directions. In the worst one, half of the heat is carried by modes that hold 0.18% of the heat capacity, and the carriers' velocities have a median component that way of 1.7 km/s, and their lifetimes a median of 2.2 ps. In the best, those are 7.2%, 2.5 km/s and 0.41 ps.", "By frequency, in steps of 100 cm⁻¹ from zero, the shares of the heat are 25, 27, 27, 1, 4 and 12%, with 4% above 600. By branch, counted from the lowest at each wavevector, the first 6 carry 9, 7, 4, 1, 0 and 0%, and the other 78 together 79%.", "These are the 8 modes with the largest shares of the heat on this mesh of 225 wavevectors, each with its number of equivalent wavevectors, its frequency, speed and lifetime, and their joint share: branch 1 at q = (1/5, 0, 0), ×4, 16 cm⁻¹, 1.9 km/s, 15 ps, 3.0%; branch 74 at q = (1/5, 0, 1/9), ×8, 595 cm⁻¹, 14 km/s, 0.20 ps, 2.0%; branch 2 at q = (1/5, 0, 0), ×4, 18 cm⁻¹, 2.2 km/s, 6.9 ps, 1.7%; branch 2 at q = (1/5, 0, 1/9), ×8, 23 cm⁻¹, 2.2 km/s, 4.0 ps, 1.6%; branch 3 at q = (1/5, 0, 0), ×4, 21 cm⁻¹, 2.5 km/s, 3.6 ps, 1.2%; branch 1 at q = (2/5, 1/5, 0), ×8, 24 cm⁻¹, 2.3 km/s, 3.4 ps, 1.2%; branch 1 at q = (1/5, 1/5, 0), ×4, 11 cm⁻¹, 1.0 km/s, 23 ps, 1.1%; branch 72 at q = (1/5, 1/5, 1/9), ×8, 572 cm⁻¹, 10 km/s, 0.19 ps, 1.1%. The modes nearest Γ also stand for the longer waves that the mesh misses, so their shares, and those of the lowest frequencies, depend on the mesh. The four-phonon rates are sampled at random, so the lifetime and share of a mode that is scattered mostly that way can be far off.", "It would be 92% higher without four-phonon scattering, 2% higher with one isotope of each element, and the same by relaxation times, which treat every collision as resisting the flow. The rise without four-phonon scattering is more than those collisions' share suggests, partly since it rests on modes with little other scattering, which are sampled coarsely. Tunnelling between modes gives 43% of it, or 0.48 W/(m K), which is left out of the shares of the heat above. Our own correction for the longest sound waves, which phono3py's mesh samples poorly, gives 3% of the conductivity. In grains of 100 nm, whose walls scatter every phonon, it is 1.11 W/(m K), or 98% as much. Of the heat in those grains, tunnelling aside, half is carried below 199 cm⁻¹ and nine tenths below 553, and the lowest three branches carry 17%. With the bulk crystal's tunnelling, the conductivity within such a grain is 0.56 W/(m K) along a, 0.56 along b and 2.20 along c. Tunnelling isn't calculated again for the mean values without four-phonon scattering, with one isotope of each element and in grains, but is held at 0.48 W/(m K).", "By the fitted force constants, the lowest optical mode at Γ is 33 cm⁻¹, moving the atoms mostly perpendicular to c, with 72% of its kinetic energy on As and 28% on O (22% on O1); and the lowest mode of the waves that double the cell, at M, is 25 cm⁻¹, moving the atoms mostly perpendicular to c, with 43% of its kinetic energy on As, 35% on Cu and 22% on O (14% on O2). Under 40 cm⁻¹ the fit can be off by tens of cm⁻¹, and can hide a weak instability.", "At 600 K its phonons are strongly damped. Heat then also shifts their frequencies, which is left out, and can change the value by a third or more.", "A separate calculation of its harmonic spectrum, by frozen waves, found no imaginary mode at its own wavevectors.", "The remaining notes are on the crystal's structure and ground state.", "Without a U, the gap in r²SCAN of a compound with moments on an open d shell can be several times too narrow."]}, "run_times": {"this_property": ["Drawing of randomly displaced supercells: 4 s on 4 vCPUs (AMD EPYC).", "r²SCAN single point, 54 runs (spin-polarised): from 36 s (84 atoms, 6 k-points) to 3.1 min (140 atoms, 9 k-points) on 16 vCPUs (AMD EPYC), summing to 65 min.", "PBEsol+U single point, 2 runs (28 atoms, 24 k-points, spin-polarised): 26 to 29 s each on 4 vCPUs (Intel Xeon).", "PBEsol+U search for the lowest filling of the orbitals (28 atoms, 8 k-points, spin-polarised, light settings): 4.1 min on 4 vCPUs (Intel Xeon).", "PBEsol+U relaxation, 2 runs (28 atoms, spin-polarised): 20 s (90 k-points, 2 steps) and 21 s (24 k-points, 8 steps) on 16 vCPUs (Intel Xeon).", "PBEsol+U single point with band energies, 2 runs (28 atoms, 90 k-points, spin-polarised): 17 s (bands at 6 k-points) and 35 s (bands at 25 k-points) on 16 vCPUs (Intel Xeon).", "PBEsol+U DFPT permittivity and Born charges with their ground state (28 atoms, 54 k-points, 96-point k-mesh for the field's response in a reduced basis, spin-polarised): 10 min on 16 vCPUs (Intel Xeon).", "phono3py and FourPhonon, phonon Boltzmann transport with three-phonon scattering and randomly sampled four-phonon processes, after a fit of force constants to given forces (28 atoms, 225 three-phonon q-points): 4.3 min on 16 vCPUs (AMD EPYC).", "Together these used 22 vCPU-hours."]}}